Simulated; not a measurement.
{"formula": "YAgSe2", "space_group": "P3m1", "property": "Bader charges", "method": {"name": "r²SCAN+rVV10, with Bader's analysis of the density", "program": "our DFT code", "known_error": "In our tests on over 100 crystals, our DFT code's and VASP's mean charges of an element differed by 0.01 e in the median, and by about 0.3 e at most, in perchlorates, where our DFT code's match a calculation with all the electrons."}, "notes": ["Sites are numbered by element in the order of the structure's list, and are given only where an element's atoms differ by 0.05 e or more.", "A Bader charge is not an oxidation state: in a salt it's usually smaller, and in an alloy it also counts how the atoms share the space.", "Our own script averages the atoms' charges, and gives any maximum of the density on a bond between two like atoms of a non-metal or metalloid to those atoms.", "The remaining notes are on the crystal's structure and ground state.", "r²SCAN+rVV10 puts Cu's and Ag's filled d levels too high, so such a compound's gap is typically 0.6 to 1.1 eV too narrow, and can close."], "caution": "The crystal's structure or ground state is in some doubt; see the notes after the results.", "values": {"mean_charges_e": {"Ag": 0.34, "Y": 1.96, "Se": -1.15}, "charges_of_unlike_sites_e": {"Se1": -1.19, "Se2": -1.12}, "mean_basin_volumes_Å3": {"Ag": 23.2, "Y": 15.2, "Se": 32.7}}, "structure": {"cell": {"a": 4.176, "c": 6.877}, "sites": [["Ag", "1a", 0, 0, 0], ["Y", "1b", "1/3", "2/3", 0.4143], ["Se", "1a", 0, 0, 0.6263], ["Se", "1c", "2/3", "1/3", 0.1753]], "relaxed_in": "r²SCAN+rVV10", "starting_structure": "a calculated one from the Open Quantum Materials Database"}, "ground_state": {"method": "r²SCAN+rVV10", "program": "our DFT code", "energy_above_hull_meV_per_atom": 33, "magnetic_order": "none"}, "notes_on_the_results": {"notes": ["The remaining notes are on the crystal's structure and ground state.", "The crystal lies 33 meV per atom above another structure of this formula, one built by analogy with a form of YAgTe₂, in space group P-42_1m.", "Another structure of this formula, one from the Materials Project in space group P2_12_12_1, lies 21 meV per atom below the crystal."]}, "run_times": {"this_property": ["Our DFT code, r²SCAN+rVV10 single point with Bader charges (4 atoms, 450 k-points): 11 s on 4 vCPUs (AMD EPYC)."]}}